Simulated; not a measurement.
{"formula": "Mg3ZrTi2N6", "space_group": "C2/m", "property": "elastic stiffness", "method": {"name": "r²SCAN, from the stresses under strains of about 1% with the atoms relaxed, at 0 K", "program": "dft", "known_error": "In our tests of r²SCAN on semiconductors and insulators without moments, the bulk modulus was typically 6% from the measured one (167 crystals), and the shear modulus 4%, mostly too high (57)."}, "notes": ["The constants are the independent ones, in Voigt's notation, with x along a and y in the plane of a and b.", "The first three moduli are a polycrystal's, as Hill's means of Reuss's and Voigt's bounds, and they give the sound speeds and the Debye temperature. The hydrostatic bulk modulus is a single crystal's, in the limit of zero pressure. The minimum conductivity is Cahill's estimate of what vibrations alone would carry in the same solid fully disordered, at high temperature, and isn't the crystal's.", "An elastically stable crystal can still have unstable vibrations."], "values": {"bulk_modulus_GPa": 205, "shear_modulus_GPa": 152, "young_modulus_GPa": 366, "poisson_ratio": 0.2, "elastically_stable": true, "elastic_constants_GPa": {"C11": 475, "C12": 107, "C13": 71.6, "C22": 469, "C23": 70.7, "C33": 412, "C44": 116, "C55": 121, "C66": 182, "C15": 21.6, "C25": -25.6, "C35": -1.5, "C46": -23.8}, "density_g_per_cm3": 4.6, "hydrostatic_bulk_modulus_GPa": 204, "bulk_modulus_bounds_GPa": [204, 206], "shear_modulus_bounds_GPa": [147, 158], "universal_anisotropy_index": 0.37, "bulk_over_shear_modulus": 1.35, "young_moduli_along_x_y_z_GPa": [437, 430, 395], "linear_compressibilities_along_x_y_z_per_TPa": [1.47, 1.51, 1.91], "longitudinal_sound_speed_km_per_s": 9.42, "transverse_sound_speed_km_per_s": 5.75, "mean_sound_speed_km_per_s": 6.35, "debye_temperature_K": 868, "minimum_lattice_thermal_conductivity_W_per_m_K": 2.5}, "structure": {"cell": {"a": 5.337, "b": 9.25, "c": 5.338, "beta": 109.42}, "sites": [["Mg", "2a", 0, 0, 0], ["Mg", "4g", 0, 0.3308, 0], ["Zr", "2d", 0, 0.5, 0.5], ["Ti", "4h", 0, 0.1667, 0.5], ["N", "4i", 0.2332, 0, 0.7341], ["N", "8j", 0.2505, 0.1723, 0.2684]], "relaxed_in": "r²SCAN", "starting_structure": "a calculated one from the Alexandria database"}, "ground_state": {"method": "r²SCAN", "program": "dft", "energy_above_hull_meV_per_atom": 27, "magnetic_order": "none"}, "notes_on_the_results": {"notes": ["The remaining notes are on the crystal's structure and ground state.", "At its size, the gap in r²SCAN is typically 20 to 40% too narrow, by our tests, and can be under half the real one."]}, "run_times": {"this_property": ["r²SCAN relaxation in a fixed cell for the elastic constants, 9 runs (12 atoms, 8×8×8 k-mesh): from 8 s (1 step) to 39 s (7 steps) on 16 vCPUs (AMD EPYC), summing to 3.4 min.", "r²SCAN single point for the elastic constants (12 atoms, 8×8×8 k-mesh): 7 s on 16 vCPUs (AMD EPYC).", "Together these used 57 vCPU-minutes."]}}